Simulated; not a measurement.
{"formula": "CsGdS2", "space_group": "R-3m", "property": "orbital make-up of the electronic states", "method": {"name": "r²SCAN+rVV10, with Löwdin's projections of the states", "program": "our DFT code", "known_error": "In our tests on 61 crystals, our DFT code and VASP agreed within 0.05 eV on a centre and 1 point on a share nine times in ten, but another choice of orbitals often changes a share by 10 to 60% of itself, and typically moves a centre by 0.1 eV, or by 0.3 for an early metal's d and 0.7 for a metal's p."}, "notes": ["Our DFT code projects the states on free atoms' orbitals, made orthogonal by Löwdin's method, and our own script averages over energy, so counts and shares are approximate.", "A shell's centre is the mean energy of the middle 80% of its filled states, over all its element's atoms, and its marks are the means around their 10% and 90% points. Its count includes its share of the bonds, so a formally empty shell has one too.", "r²SCAN puts Gd's filled 4f states about 3 eV too high, and its empty ones too low.", "Energies are from the valence-band top, and states are counted down to −12 eV, or −17 for Cs 5p, Gd 5d and S 3p. A shell may have gaps between its marks, so its centre is a mean and needn't be a level. Weight in a distant band can pull a mark far out, and the centre too.", "The shares of the highest filled and the lowest empty state are means over any states that are degenerate with them. Those within 0.3 eV can differ, since a flatter band nearby can outweigh that state.", "The rest of the states lies in shells that aren't named, such as most elements' outer s, or in no orbital, as between the atoms. Most metals' empty p shells aren't projected on, so their neighbours' counts and shares take in part of that weight.", "The empty d shell of Cs isn't projected on, so the other atoms' shares take in part of that weight.", "The d shell of Gd is wide enough to take in part of the neighbours' states, so its weight in the filled states can be too high.", "These states are calculated without spin–orbit coupling, which would split Cs 5p and Gd 4f.", "The remaining notes are on the crystal's structure and ground state.", "The gap in r²SCAN+rVV10 is typically 20 to 30% too narrow, by our tests.", "r²SCAN+rVV10 can choose the wrong magnetic order, or give one to a crystal that really has none."], "structure": {"cell": {"a": 4.106, "c": 24.085}, "sites": [["Cs", "3a", 0, 0, 0], ["Gd", "3b", 0, 0, 0.5], ["S", "6c", 0, 0, 0.2281]], "relaxed_in": "r²SCAN+rVV10", "starting_structure": "a measured one from the Crystallography Open Database"}, "values": {"filled_shells": {"Cs 5p": {"electrons_per_atom": 6.0, "centre_eV": -7.92, "lower_mark_eV": -8.5, "upper_mark_eV": -7.6}, "Gd 5d": {"electrons_per_atom": 1.8, "centre_eV": null, "lower_mark_eV": null, "upper_mark_eV": -1.0}, "Gd 4f": {"electrons_per_atom": 7.1, "centre_eV": -3.74, "lower_mark_eV": -3.8, "upper_mark_eV": -3.7}, "S 3p": {"electrons_per_atom": 4.9, "centre_eV": -1.29, "lower_mark_eV": -2.3, "upper_mark_eV": -0.4}}, "shares_within_0.3_eV_of_the_valence_band_top_percent": {"S 3p": 91, "Gd 4f": 3, "Gd 5d": 2, "the rest": 4}, "shares_within_0.3_eV_of_the_conduction_band_bottom_percent": {"Gd 5d": 58, "S 3p": 6, "Gd 4f": 3, "the rest": 33}, "shares_of_the_highest_filled_state_percent": {"S 3p": 94, "Gd 4f": 4, "the rest": 2}, "shares_of_the_lowest_empty_state_percent": {"Gd 5d": 60, "S 3p": 5, "the rest": 35}}, "ground_state": {"method": "r²SCAN+rVV10", "program": "our DFT code", "energy_above_hull_meV_per_atom": 0, "magnetic_order": "antiferromagnetic"}, "notes_on_the_results": {"notes": ["Part of Gd 5d lies far down, among the s bands, which pull its lower mark down to −11.1 eV, and can pull its centre too, which comes out at −2.75 eV, so neither is given as a value.", "The highest energy at which Cs 5p holds most of the states is −7.45 eV, and the next band begins 3.65 eV above that."]}, "run_times": {"this_property": ["Our DFT code, r²SCAN+rVV10 single point with density of states (8 atoms, 196 k-points, 1,568-point k-mesh for the density of states, spin-polarised): 79 s on 16 vCPUs (AMD EPYC)."]}}